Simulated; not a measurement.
{"formula": "MnPd5Al2", "space_group": "I4/mmm", "property": "electric field gradients and quadrupole couplings", "method": {"name": "r²SCAN", "program": "our DFT code", "known_error": "In our tests on 74 crystals, none a known magnet or with a U, 83 quadrupole couplings lay typically 10% from the measured ones, but small ones can be far off, and in four salts with nearly degenerate d orbitals Fe's Mössbauer splittings were mostly 1.6 to 3 times too large."}, "notes": ["The gradients are for atoms at rest. Vzz is the tensor's principal value of largest size. A coupling is the size of eQVzz/h, for the isotope's tabulated quadrupole moment Q (Stone, IAEA, INDC(NDS)-0833, 2021). A site's number counts its element's sites in the structure's order.", "The gradients are those of the magnetic state, whose order, uneven filling of the orbitals or slight distortion can give a site a gradient or an asymmetry that the structure's symmetry forbids. Where it makes a site's atoms differ, the largest is given. An NQR line leaves out the hyperfine field of that order, which would split it.", "The remaining notes are on the crystal's structure and ground state.", "r²SCAN can give a metal moments that are too large, or that the real one lacks, and can choose the wrong order."], "caution": "Some of these results are doubtful; see the notes after them.", "values": {"sites": {"Mn": {"Vzz_1e21_V_per_m2": -0.03}, "Pd1": {"Vzz_1e21_V_per_m2": -4.18, "asymmetry": 0.0, "isotope": "105Pd", "quadrupole_coupling_size_MHz": 66.7, "highest_NQR_line_MHz": 20.0}, "Pd2": {"Vzz_1e21_V_per_m2": -3.82, "asymmetry": 0.77, "isotope": "105Pd", "quadrupole_coupling_size_MHz": 61.0, "highest_NQR_line_MHz": 16.8}, "Al": {"Vzz_1e21_V_per_m2": -0.64, "asymmetry": 0.0, "Vzz_axis": "along c", "isotope": "27Al", "quadrupole_coupling_size_MHz": 2.27, "highest_NQR_line_MHz": 0.68}}}, "structure": {"cell": {"a": 4.076, "c": 13.996}, "sites": [["Mn", "2a", 0, 0, 0], ["Pd", "2b", 0, 0, 0.5], ["Pd", "8g", 0, 0.5, 0.138], ["Al", "4e", 0, 0, 0.2517]], "relaxed_in": "r²SCAN", "starting_structure": "a calculated one from the Open Quantum Materials Database"}, "ground_state": {"method": "r²SCAN", "program": "our DFT code", "energy_above_hull_meV_per_atom": 37, "magnetic_order": "antiferromagnetic"}, "notes_on_the_results": {"notes": ["By Löwdin's projections, Al's p orbital along the axis of Vzz holds 0.86 electrons, and the two across it 0.72 each on average. These counts move charge from anions to cations, so they compare only between sites with like neighbours, and to about 0.03 electron. In our tests an imbalance of under 0.2 electron followed the gradient poorly.", "The gradient at Pd1 and Pd2 is what is left of large parts that cancel. In our repeats of gradients over 0.3 × 10²¹ V/m² that passed our other checks, our DFT code's and VASP's sizes differed by over a quarter at 3 of 36 sites of Pd and 12 of 55 of Pt.", "At Mn, Pd1 and Pd2, a coarser mesh of k-points may change the gradient by up to a quarter, or by 0.04 × 10²¹ V/m² where it is small.", "At Mn the asymmetry comes out as 0.00, and 55Mn's coupling and highest NQR line as 0.239 and 0.072 MHz. Only Vzz is given as a value, and it shows only that the gradient is near zero, since in a metal so small a one may be mostly the k-mesh's noise."]}, "run_times": {"this_property": ["Our DFT code, r²SCAN single point with electric field gradients, 2 runs (16 atoms, spin-polarised): 22 s (392 k-points) and 25 s (768 k-points) on 16 vCPUs (AMD EPYC).", "Our DFT code, r²SCAN single point (16 atoms, 392 k-points, spin-polarised): 32 s on 16 vCPUs (AMD EPYC).", "Together these used 21 vCPU-minutes."]}}